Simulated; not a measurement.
{"formula": "ZnO", "space_group": "P6_3mc", "property": "relaxed structure and ground state", "method": {"name": "r²SCAN0", "program": "dft", "in_general": "The crystal is relaxed with density functional theory in a plane-wave PAW code, using r²SCAN0, a hybrid of r²SCAN with a quarter of exact exchange, with spin. DFT starts from a learned potential's guess (PET-MAD or PET-OMat) where that lies near the starting structure, and from the starting structure too where the guess goes far. A few collinear magnetic orders are tried wherever a moment survives, and the relaxation keeps the starting symmetry unless such an order lowers it. All this is at 0 K, for perfectly ordered crystals, without zero-point energy, spin–orbit coupling, a Hubbard U or long-range dispersion forces. Here r²SCAN relaxes each crystal first and searches its magnetic orders. r²SCAN0 then relaxes it again on a coarser k-mesh, and its energy is corrected to the usual mesh by the change that r²SCAN shows between the two. In HSE06, where we tested it, that leaves an error of about 2 meV per atom in an insulator, and up to 20 in a metal. Where both functionals give a crystal no moments and a gap of over 0.15 eV, and r²SCAN shows that the coarser mesh displaces its structure, that is corrected in the same way."}, "values": {"volume_Å3_per_atom": 11.65, "density_g_per_cm3": 5.8, "formation_energy_eV_per_atom": -1.711, "band_gap_eV": 3.57, "least_direct_gap_eV": 3.57, "magnetic_order": "none"}, "structure": {"cell": {"a": 3.224, "c": 5.174}, "sites": [["Zn", "2b", "1/3", "2/3", 0], ["O", "2b", "1/3", "2/3", 0.3807]], "relaxed_in": "r²SCAN0", "starting_structure": "a measured one from the Crystallography Open Database", "before_relaxation": {"space_group": "P6_3mc", "cell": {"a": 3.249, "c": 5.206}, "sites": [["Zn", "2b", "1/3", "2/3", 0], ["O", "2b", "1/3", "2/3", 0.379]]}}, "measured": ["Measured at 298 K: a = 3.249 Å and c = 5.206 Å (Schreyer et al., Journal of Applied Crystallography, 2014; COD 2300450). The relaxed volume is 2.1% smaller. In the measured cell, the relaxed fractional coordinates put every atom within 0.01 Å of its measured place."], "notes_on_the_results": {"notes": ["Relaxed ZnO: space group P6_3mc, 4 atoms in the primitive cell, 11.65 Å³ per atom, 5.80 g/cm³", "Neighbours: Zn has 4 O (3 at 1.96 and 1 at 1.97 Å) [ZnO₄ tetrahedron]. O has 4 Zn (3 at 1.96 and 1 at 1.97 Å). The shortest Zn–Zn distance is 3.19 Å.", "Formation energy: −1.711 eV per atom, from hcp Zn (space group P6_3/mmc) and O₂ molecules.", "Magnetism: no moments.", "r²SCAN had relaxed the crystal to 11.81 Å³ per atom.", "Band gap (r²SCAN0): 3.57 eV, direct, at Γ. On this structure r²SCAN's gap is 1.26 eV, and direct."]}, "run_times": {"this_calculation": ["r²SCAN single point, 4 runs (4 atoms): from 1 s (144 k-points) to 11 s (245 k-points, spin-polarised) on 4 vCPUs (Intel Xeon), summing to 18 s.", "r²SCAN relaxation (4 atoms, 245 k-points, 4 steps): 8 s on 4 vCPUs (Intel Xeon).", "r²SCAN0 relaxation (4 atoms, 144 k-points, 4 steps): 17 s on 16 vCPUs (Intel Xeon).", "r²SCAN single point with band energies, 2 runs (4 atoms, 245 k-points): 1 s (bands at 3 k-points) and 3 s (bands at 125 k-points) on 4 vCPUs (Intel Xeon).", "r²SCAN0 single point (4 atoms, 486 k-points): 9 s on 16 vCPUs (Intel Xeon).", "Together these used 8.9 vCPU-minutes."]}}